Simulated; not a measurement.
{"formula": "Ag2AlSbS4", "space_group": "P1", "property": "large polarons", "method": {"name": "r²SCAN, by Fröhlich's model and Feynman's solution of it, from the band masses, the Born charges and the vibrations at Γ", "program": "dft", "known_error": "In our tests on six simple semiconductors and halides, the electrons' coupling lay within 20% of the value that follows from measurements in five (listed by Devreese, arXiv:cond-mat/0004497) and was half of it in CuCl (whose measured phonon we took from memory), and holes, edges of d or f bands and compounds of Pb, Bi or Po weren't tested."}, "notes": ["Spin–orbit coupling is left out. Where an edge is made of the levels of Sb, other than s levels, it can change that carrier's mass severalfold, and the other values change with the mass.", "Masses are in electron masses, at the polar phonons' energy from each band edge, and α is the Fröhlich coupling. The model leaves out short-range forces, which can trap a carrier whatever its α.", "Here k is in the reciprocal vectors of the cell that is given.", "The remaining notes are on the crystal's structure and ground state.", "r²SCAN puts Cu's and Ag's filled d levels too high, so such a compound's gap is typically 0.6 to 1.1 eV too narrow, and can close."], "caution": "Some of these results are doubtful; see the notes after them.", "values": {"electron_frohlich_coupling": null, "electron_polaron_binding_meV": null, "electron_polaron_mass_m_e": null, "hole_frohlich_coupling": 1.44, "hole_polaron_binding_meV": 43, "hole_polaron_mass_m_e": 1.4, "mean_longitudinal_polar_phonon_meV": 29}, "structure": {"cell": {"a": 5.236, "b": 6.054, "c": 6.689, "alpha": 107.03, "beta": 114.08, "gamma": 91.05}, "sites": [["Ag", "1a", 0, 0, 0], ["Ag", "1a", 0.1955, 0.7366, 0.4715], ["Al", "1a", 0.7228, 0.2646, 0.52], ["Sb", "1a", 0.5446, 0.5144, 1.0092], ["S", "1a", 0.0645, 0.5931, 0.7588], ["S", "1a", 0.3604, 0.3904, 0.2597], ["S", "1a", 0.5554, 1.1181, 0.7234], ["S", "1a", 0.8178, 0.9659, 0.2942]], "relaxed_in": "r²SCAN", "starting_structure": "a calculated one from the Alexandria database"}, "ground_state": {"method": "r²SCAN", "program": "dft", "energy_above_hull_meV_per_atom": 92, "magnetic_order": "none"}, "notes_on_the_results": {"notes": ["ε∞ is 7.44 and ε₀ is 15.0, and 1/ε∞ − 1/ε₀, as a mean over directions, is 0.0640. The longitudinal polar modes that screen most lie between 17 and 59 meV. One mean stands for them only roughly.", "Electrons, at the zone-boundary point k = (0, 0, 0.5): the conductivity mass is 0.86, and α uses ⟨√m⟩² = 1.1. Summed over the polar modes, α is 1.49, and with a mean phonon of 29 meV the length √(ħ/2mω) is 10.9 Å. The polaron is bound by 44.9 meV, and its mass is 1.2. With the band's anisotropy, the coupling adds to the polaron's mass, to first order, as α = 1.98 would in a round band. By direction and band, the masses run from about 0.48 to 18 or more, so one mass stands for them only roughly. The conductivity mass and the polaron's mass are unsure, since they depend on how the band is interpolated and averaged between the calculated directions. None of these numbers for the electrons counts as a value, since in some directions their band turns back short of the energy at which its mass is fitted, so that the fitted masses jump from one direction to the next, and since in r²SCAN another valley, or a flat stretch of the band, lies within 0.05 eV of their edge, and the model leaves that out.", "Holes, at a point near k = (0.27, 0.06, −0.23): the conductivity mass is 1.0, and α uses ⟨√m⟩² = 1.0. Summed over the polar modes, α is 1.44, and with a mean phonon of 29 meV the length √(ħ/2mω) is 11.4 Å. The polaron is bound by 42.7 meV, and its mass is 1.4. With the band's anisotropy, the coupling adds to the polaron's mass, to first order, as α = 1.60 would in a round band. By direction and band, the masses run from about 0.59 to 2.0 or more, so one mass stands for them only roughly.", "Each band within 0.12 eV of an edge is calculated out to 0.4 Å⁻¹ from it, and interpolated smoothly between the calculated directions. The conductivity mass is from the carriers' mean squared speed in those bands, by Boltzmann's weights. Their kT is set to two fifths of the phonons' energy, so that a parabolic band's current would be carried at that energy.", "For the coupling and the range of masses, a band is taken as a parabola in each direction, which understates α and the polaron's mass where it flattens further out. Where it doesn't reach the phonons' energy, the parabola is fitted where it comes nearest to that, and is rough. In the coupling, a split-off band counts by its Boltzmann factor at 300 K, or is left out if it's over 0.04 eV away and flat in some direction. A polaron's mass is the conductivity mass times the factor that Feynman's whole solution gives for the ellipsoid that best fits its band.", "With so narrow a calculated gap, ε∞ and a light band's mass can be far off, and the polarons' values with them.", "The remaining notes are on the crystal's structure and ground state.", "The crystal's relaxation moved far from the starting structure."]}, "run_times": {"this_property": ["r²SCAN DFPT Γ-point phonons, permittivity and Born charges with their ground state (8 atoms, 96 k-points, further k-points of its own for the field's response): 95 s on 16 vCPUs (Intel Xeon).", "r²SCAN single point with band energies, 2 runs (8 atoms, 60 k-points): 13 s (bands at 189 k-points) and 23 s (bands at 393 k-points) on 16 vCPUs (Intel Xeon).", "r²SCAN single point with band energies, 2 runs (8 atoms, 60 k-points): 9 s (bands at 1 k-point) and 14 s (bands at 15 k-points) on 4 vCPUs (Intel Xeon).", "Together these used 36 vCPU-minutes."]}}